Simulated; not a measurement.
{"formula": "K2TiSi3O9", "space_group": "R3", "property": "orbital make-up of the electronic states", "method": {"name": "r²SCAN, with Löwdin's projections of the states", "program": "our DFT code", "known_error": "In our tests on 61 crystals, our DFT code and VASP agreed within 0.05 eV on a centre and 1 point on a share nine times in ten, but another choice of orbitals often changes a share by 10 to 60% of itself, and typically moves a centre by 0.1 eV, or by 0.3 for an early metal's d and 0.7 for a metal's p."}, "notes": ["Our DFT code projects the states on free atoms' orbitals, made orthogonal by Löwdin's method, and our own script averages over energy, so counts and shares are approximate.", "A shell's centre is the mean energy of the middle 80% of its filled states, over all its element's atoms, and its marks are the means around their 10% and 90% points. Its count includes its share of the bonds, so a formally empty shell has one too.", "What a shell has below the lowest energy that is counted, as in the 2s bands of N, O and F, is left out, so its count can be short.", "Energies are from the valence-band top, and states are counted down to −12 eV, or −17 for K 3p. A shell may have gaps between its marks, so its centre is a mean and needn't be a level. Weight in a distant band can pull a mark far out, and the centre too.", "The shares of the highest filled and the lowest empty state are means over any states that are degenerate with them. Those within 0.3 eV can differ, since a flatter band nearby can outweigh that state.", "The rest of the states lies in shells that aren't named, such as most elements' outer s, or in no orbital, as between the atoms. Most metals' empty p shells aren't projected on, so their neighbours' counts and shares take in part of that weight.", "The remaining notes are on the crystal's structure and ground state.", "In a wide-gap oxide of Ti, V, Nb, Ta, Mo or W, the gap in r²SCAN is typically 0 to 15% below the measured edge of absorption, by our tests."], "structure": {"cell": {"a": 10.049, "c": 14.774}, "sites": [["K", "3a", 0, 0, 0], ["K", "9b", 0.0054, 0.7733, 0.5002], ["Ti", "3a", 0, 0, 0.2759], ["Ti", "3a", 0, 0, 0.758], ["Si", "9b", 0.0696, 0.3445, 0.3305], ["Si", "9b", 0.1189, 0.35, 0.8298], ["O", "9b", 0.0325, 0.3564, 0.2235], ["O", "9b", 0.045, 0.1763, 0.3516], ["O", "9b", 0.0783, 0.8943, 0.8352], ["O", "9b", 0.0885, 0.3867, 0.7255], ["O", "9b", 0.179, 0.1272, 0.1967], ["O", "9b", 0.1848, 0.092, 0.6827]], "relaxed_in": "r²SCAN", "starting_structure": "a measured one from the Crystallography Open Database"}, "values": {"filled_shells": {"K 3p": {"electrons_per_atom": 6.0, "centre_eV": -11.29, "lower_mark_eV": -11.4, "upper_mark_eV": -11.1}, "Ti 3d": {"electrons_per_atom": 1.9, "centre_eV": -3.04, "lower_mark_eV": -4.9, "upper_mark_eV": -1.3}, "Si 3p": {"electrons_per_atom": 0.9, "centre_eV": -4.19, "lower_mark_eV": -6.5, "upper_mark_eV": -1.6}, "O 2p": {"electrons_per_atom": 5.1, "centre_eV": -2.39, "lower_mark_eV": -5.5, "upper_mark_eV": -0.4}}, "shares_within_0.3_eV_of_the_valence_band_top_percent": {"O 2p": 96, "Si 3p": 1, "Ti 3d": 1, "the rest": 2}, "shares_within_0.3_eV_of_the_conduction_band_bottom_percent": {"Ti 3d": 82, "O 2p": 13, "Si 3p": 2, "the rest": 4}, "shares_of_the_highest_filled_state_percent": {"O 2p": 97, "Si 3p": 1, "the rest": 2}, "shares_of_the_lowest_empty_state_percent": {"Ti 3d": 83, "O 2p": 10, "Si 3p": 2, "the rest": 5}}, "ground_state": {"method": "r²SCAN", "program": "our DFT code", "energy_above_hull_meV_per_atom": 5, "magnetic_order": "none"}, "notes_on_the_results": {"notes": ["The highest energy at which K 3p holds most of the states is −11.03 eV, and the next band begins 3.05 eV above that.", "The remaining notes are on the crystal's structure and ground state.", "The crystal lies 5 meV per atom above another structure of this formula, a measured one (COD 9007381) in space group P6_3/m."]}, "run_times": {"this_property": ["Our DFT code, r²SCAN single point with density of states (30 atoms, 4×4×4 k-mesh, 8×8×8 k-mesh for the density of states): 88 s on 16 vCPUs (AMD EPYC)."]}}